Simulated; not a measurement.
{"material": "amorphous Si₅₄Al₄₆ oxynitride with 11% N", "family": "silicate glasses and oxynitrides", "design": {"base": "Si", "second": "Al", "second_percent": 46, "third": null, "third_percent": 0, "fourth": null, "fourth_percent": 0, "nitrogen": 11}, "nominal_atomic_percent": {"Al": 17.18, "N": 6.89, "O": 55.76, "Si": 20.17}, "method": "One cell of this glass, which learned potentials quenched from the melt and DFT then relaxed. One cell's values scatter about the glass's. Springs kept the hot anions from pairing. So fast a quench leaves more disorder than a real glass has, and the composition may really crystallise or unmix. VASP then calculated the cells in r²SCAN+rVV10 at one k-point, without spin. A cell counts as relaxed if no force is over 0.15 eV/Å. A learned potential proposes how the ions follow a strain or a field, and directions in which it slides are pinned. That can leave one cell's modulus a fifth too high. The moduli are Voigt's averages, an upper bound. Neighbours are counted within 1.32 times the cation's usual distance to its three nearest anions, and their means are over the cations. The mean bond length averages each kind of bond's median. The formation energy is from the elements' crystals and molecules, whose runs had their own cutoff and k-meshes, with no correction. The electrons' responses are plain r²SCAN's. The spectrum is of independent electrons on a finer mesh, with the empty bands raised by HSE06's shift. Tauc's line is fitted where α is 30,000 to 200,000 per cm, and no gap is given where it ends well below the cells' lowest transitions. The index is at 633 nm, from ε∞ in a finite field, with that spectrum's dispersion.", "check_against_measurements": {"summary": "Against measurements on dense films and bulk glasses of oxides and oxynitrides, this method's mean error, and its root-mean-square error in a change, were: density 1% low and 5% (45 cases); Young's modulus 18% low and 21% (29 cases); index 1% high and 3% (34 cases); dielectric constant κ 3% low and 37% (76 cases); Tauc gap 13% low and 23% (31 cases, and 1 with no value). Over amorphous materials of all sorts, they were 1% high and 2% for 50 bond lengths, and 1% high and 13% for 53 coordination numbers. No formation energy or thermal conductivity was compared.", "properties": {"density": {"bar": "met", "least_change_taken_as_resolved": "12%"}, "Young's modulus": {"bar": "missed, with an error in a change of 21% (23% among films), against a bar of 11% and 64% for predicting no change", "least_change_taken_as_resolved": "26%"}, "refractive index": {"bar": "missed, with an error in a change of 4.1% among films, against a bar of 3.5% and 19% for predicting no change", "least_change_taken_as_resolved": "7%"}, "dielectric constant κ": {"bar": "missed, with an error in a change of 37% (45% among films), against a bar of 15% and 90% for predicting no change", "least_change_taken_as_resolved": "45%"}, "Tauc gap": {"bar": "missed, with an error in a change of 23%, against a bar of 9% and 39% for predicting no change", "least_change_taken_as_resolved": "26%"}, "mean bond length": {"bar": "missed, with an error in a change of 2.7% among films, against a bar of 2% and 22% for predicting no change", "least_change_taken_as_resolved": "4%"}, "mean coordination number": {"bar": "missed, with an error in a change of 13% (15% among films), against a bar of 10% and 69% for predicting no change", "least_change_taken_as_resolved": "17%"}}}, "atoms_in_the_cell": {"Al": 17, "N": 7, "O": 55, "Si": 20}, "density_g_per_cm3": 2.588, "youngs_modulus_gpa": 101.295, "mean_coordination": 4.081, "mean_bond_length_angstrom": 1.716, "formation_energy_ev_per_atom": -2.783, "static_dielectric_constant": 5.763, "refractive_index": 1.599, "tauc_gap_ev": 5.797, "bulk_modulus_gpa": 68.557, "shear_modulus_gpa": 40.397, "electronic_dielectric_constant": 2.519, "hse06_gap_between_levels_at_gamma_ev": 4.712, "failures": [], "structure_from_the_learned_potential": {"cubic_cell_side_angstrom": 10.893, "positions_angstrom": {"Al": [[1.053, 4.448, 4.894], [7.961, 0.35, 6.986], [8.557, 8.491, 8.535], [0.126, 5.062, 1.688], [7.501, 9.521, 3.959], [0.181, 6.862, 9.909], [9.281, 5.336, 3.78], [10.752, 9.878, 6.895], [6.19, 8.082, 1.506], [2.195, 0.409, 9.191], [9.63, 3.851, 6.461], [1.492, 10.85, 1.241], [2.93, 10.07, 6.371], [8.652, 8.729, 0.402], [3.8, 9.161, 10.626], [0.784, 6.602, 6.588], [3.375, 2.549, 10.231]], "N": [[0.507, 6.67, 0.867], [6.5, 0.559, 8.138], [1.551, 10.1, 7.91], [0.566, 7.895, 3.54], [7.262, 9.513, 1.979], [2.109, 5.759, 5.682], [9.042, 9.865, 7.48]], "O": [[3.784, 1.27, 8.995], [6.678, 0.568, 0.077], [3.866, 2.231, 0.912], [0.13, 0.88, 0.632], [4.76, 6.656, 5.316], [2.724, 8.131, 9.732], [4.929, 0.082, 2.005], [7.39, 0.117, 5.106], [4.672, 8.261, 0.857], [3.183, 8.404, 6.991], [8.704, 4.332, 7.989], [2.124, 3.47, 3.92], [6.403, 5.017, 1.182], [3.934, 4.037, 9.68], [5.674, 6.909, 2.818], [6.258, 4.966, 8.876], [10.854, 8.181, 6.041], [0.064, 4.952, 3.465], [10.063, 9.02, 1.376], [9.014, 5.199, 1.993], [4.167, 4.666, 2.681], [7.602, 9.358, 9.869], [5.147, 2.868, 7.599], [7.174, 1.246, 2.651], [4.998, 9.854, 9.585], [4.111, 5.379, 7.493], [0.112, 2.977, 5.648], [9.025, 6.911, 4.35], [6.756, 2.537, 4.996], [2.534, 10.515, 10.737], [4.334, 4.162, 5.216], [6.769, 5.005, 6.401], [1.699, 9.18, 1.935], [7.653, 7.191, 0.779], [5.968, 8.831, 4.439], [6.654, 4.807, 3.704], [7.882, 6.952, 7.965], [0.476, 3.583, 0.883], [0.099, 0.269, 5.735], [0.982, 7.308, 8.243], [9.944, 2.724, 9.784], [2.382, 0.74, 2.469], [4.382, 2.161, 3.481], [9.662, 7.963, 9.856], [10.561, 5.317, 6.256], [9.19, 9.391, 4.296], [2.231, 9.855, 4.79], [3.46, 8.027, 3.515], [9.264, 1.665, 4.085], [1.632, 2.064, 9.849], [9.032, 1.89, 6.634], [10.788, 5.224, 9.359], [8.43, 4.876, 10.432], [8.645, 4.193, 4.981], [4.111, 0.435, 6.622]], "Si": [[2.05, 8.801, 3.62], [10.182, 1.572, 5.437], [9.547, 4.258, 9.459], [4.936, 1.246, 7.752], [6.99, 4.116, 5.098], [3.852, 1.297, 2.212], [2.209, 8.461, 8.271], [3.734, 5.545, 5.939], [6.428, 10.553, 9.61], [10.089, 8.107, 4.542], [7.371, 5.464, 7.837], [0.372, 8.055, 1.823], [7.646, 1.442, 4.176], [4.904, 7.701, 4.139], [7.89, 5.562, 0.862], [4.841, 4.278, 8.403], [5.62, 5.267, 2.561], [0.278, 2.314, 10.822], [6.514, 0.134, 1.637], [3.687, 3.565, 3.846]]}}, "structure_relaxed_by_dft": {"cubic_cell_side_angstrom": 10.863, "positions_angstrom": {"Al": [[1.046, 4.432, 4.887], [7.949, 0.353, 6.972], [8.544, 8.476, 8.517], [0.102, 5.036, 1.696], [7.501, 9.509, 3.933], [0.189, 6.815, 9.875], [9.237, 5.31, 3.784], [10.735, 9.849, 6.871], [6.184, 8.065, 1.502], [2.185, 0.405, 9.159], [9.589, 3.841, 6.444], [1.467, 10.799, 1.245], [2.931, 10.05, 6.342], [8.639, 8.712, 0.403], [3.788, 9.144, 10.618], [0.782, 6.579, 6.568], [3.334, 2.558, 10.199]], "N": [[0.51, 6.622, 0.857], [6.482, 0.568, 8.11], [1.56, 10.066, 7.878], [0.572, 7.851, 3.528], [7.268, 9.5, 1.958], [2.111, 5.744, 5.658], [9.04, 9.86, 7.483]], "O": [[3.759, 1.286, 8.966], [6.688, 0.606, 0.072], [3.832, 2.229, 0.906], [0.102, 0.855, 0.636], [4.781, 6.643, 5.308], [2.739, 8.107, 9.704], [4.92, 0.078, 1.976], [7.392, 0.115, 5.104], [4.659, 8.232, 0.87], [3.2, 8.386, 6.965], [8.658, 4.318, 7.961], [2.125, 3.431, 3.949], [6.374, 4.984, 1.161], [3.879, 4.057, 9.666], [5.683, 6.883, 2.813], [6.235, 4.964, 8.885], [10.83, 8.159, 6.021], [0.05, 4.921, 3.466], [10.064, 8.999, 1.358], [8.978, 5.18, 1.997], [4.131, 4.664, 2.681], [7.587, 9.341, 9.847], [5.128, 2.888, 7.594], [7.145, 1.263, 2.652], [4.983, 9.863, 9.595], [4.102, 5.394, 7.482], [0.12, 2.974, 5.644], [8.977, 6.898, 4.325], [6.717, 2.519, 5.019], [2.509, 10.48, 10.705], [4.355, 4.155, 5.207], [6.721, 5.009, 6.395], [1.718, 9.13, 1.924], [7.635, 7.174, 0.78], [5.964, 8.829, 4.406], [6.625, 4.763, 3.676], [7.86, 6.944, 7.948], [0.432, 3.559, 0.88], [0.121, 0.267, 5.71], [0.992, 7.279, 8.219], [9.888, 2.69, 9.736], [2.369, 0.722, 2.466], [4.388, 2.151, 3.465], [9.645, 7.927, 9.829], [10.522, 5.305, 6.226], [9.192, 9.38, 4.255], [2.244, 9.823, 4.761], [3.461, 7.972, 3.499], [9.243, 1.672, 4.071], [1.599, 2.051, 9.813], [9.014, 1.889, 6.62], [10.768, 5.183, 9.299], [8.42, 4.87, 10.402], [8.59, 4.18, 4.983], [4.101, 0.454, 6.592]], "Si": [[2.054, 8.754, 3.604], [10.168, 1.57, 5.421], [9.514, 4.233, 9.421], [4.924, 1.259, 7.732], [6.927, 4.104, 5.098], [3.837, 1.286, 2.2], [2.219, 8.43, 8.245], [3.735, 5.545, 5.924], [6.423, 10.546, 9.585], [10.065, 8.079, 4.521], [7.336, 5.461, 7.828], [0.386, 8.008, 1.806], [7.622, 1.451, 4.179], [4.911, 7.68, 4.125], [7.862, 5.545, 0.858], [4.813, 4.292, 8.405], [5.593, 5.246, 2.54], [0.244, 2.288, 10.79], [6.511, 0.148, 1.624], [3.683, 3.548, 3.847]]}}, "run_times": ["melt and quench on the learned potential PET-MAD-S 1.6 (with VASP's single points, to correct its pressure), 6 runs (99 to 102 atoms): 5,809 to 8,549 s each on 4 vCPUs (AMD EPYC).", "r²SCAN+rVV10 relaxation in VASP, 6 runs (99 to 102 atoms): 184 to 722 s each on 16 vCPUs (AMD EPYC, Intel Xeon).", "r²SCAN response to a field in VASP, 4 runs (99 atoms): 986 to 1,253 s each on 16 vCPUs (AMD EPYC).", "r²SCAN+rVV10 force constants in VASP, 4 runs (99 atoms): 358 to 582 s each on 16 vCPUs (AMD EPYC, Intel Xeon).", "r²SCAN+rVV10 elastic constants in VASP, 6 runs (99 to 102 atoms): 699 to 1,250 s each on 16 vCPUs (AMD EPYC, Intel Xeon).", "HSE06 levels in VASP, 4 runs (99 atoms): 75 to 199 s each on 16 vCPUs (AMD EPYC, Intel Xeon).", "r²SCAN optical spectrum in VASP, 4 runs (99 atoms): 374 to 767 s each on 16 vCPUs (AMD EPYC, Intel Xeon)."]}